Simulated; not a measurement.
{"series": "A molecule breaks one of a surface atom's bonds (the etchant: HCl; the proton's relay: none; the surface: Si₀.₅Ge₀.₅(100)-(2×1), with one Cl on each dimer atom; the site: 5; the atom's end groups at first: Cl; the kind of bond: one to the solid; the earlier steps' gas: Cl₂)", "what_changes": "the number of earlier steps on that atom, and where an atom has unlike bonds the one that breaks", "about": "These values are gathered from the members' own records, and the series may have further members that aren't given here. A pair of members is compared in the methods that have both. The methods disagree on it if two put it in opposite orders, each by more than any stated margin, and it's otherwise too close to tell if one is within that margin. Signs are counted likewise. A percentage is null where the mean size is within the margin. Agreement between methods doesn't show that they're right.", "quantities": [{"quantity": "the barrier from the lowest earlier minimum on the surface to the saddle, in eV", "methods_and_checks": [{"for": ["0, (*Ge)(*Si)(*SiCl)GeCl, bond to *Ge (a back bond)", "0, (*Ge)(*Si)(*SiCl)GeCl, bond to *Si (a back bond)", "0, (*Ge)(*Si)(*SiCl)GeCl, bond to *SiCl (a dimer bond)", "1, (*Ge)(*Si)GeCl₂, bond to *Si (a back bond)"], "about": "Plane-wave PAW DFT on slabs in VASP 6.6.1, with no zero-point terms. A learned potential proposed the structures, r²SCAN+rVV10 converged them, and any other method is a single point on those. Where 17 saddles from the same search were set against experiments, mostly for small molecules on silicon and metals, r²SCAN+rVV10's energy from the gas was off by 0.38 eV on average (70% of their mean size), and too low in 16. Against seven measured activation energies of eliminations from silanes, halodisilanes and germanes in the gas, r²SCAN+rVV10 with zero-point terms was off by 0.18 eV on average (8%), and missed our mark on the changes between like reactions (0.28 eV off, or about 100% of their mean size). On those molecules ωB97M-V (7%) and CCSD(T) (5%) met our marks. The highest step of one atom's removal didn't predict the measured activation energies of eight whole etches of Si and SiO₂, and missed our mark. Three of those, all by halogens or their atoms, had a stage for which no path to a stable product was found, and the other five were off by 0.8 eV on average (about 80%). These checks, and any counts of repeated searches, are from calculations in our DFT code, another code. The quickest 26 of 28 steps that were searched afresh in both codes had the same sort of outcome, though in one a search found only a part of the path. Their r²SCAN+rVV10 barriers and other energies differed by a mean 0.018 eV (under 2%), and by at most 0.05 eV but for two reaction energies (0.13 and 0.28 eV), whose searches probably found different products. The other 2 weren't compared. RPBE has no dispersion term, so can put a state that dispersion binds, as it does a large adsorbed molecule, far too high. The methods' agreement is therefore also counted without it."}, {"for": ["1, (*Ge)(*Si)GeCl₂, bond to *Ge (a back bond)", "2, (*Si)GeCl₃, bond to *Si (a back bond)"], "about": "Plane-wave PAW DFT on slabs in VASP 6.6.1, with no zero-point terms. A learned potential proposed the structures, r²SCAN+rVV10 converged them, and any other method is a single point on those. Where 17 saddles from the same search were set against experiments, mostly for small molecules on silicon and metals, r²SCAN+rVV10's energy from the gas was off by 0.38 eV on average (70% of their mean size), and too low in 16. Against seven measured activation energies of eliminations from silanes, halodisilanes and germanes in the gas, r²SCAN+rVV10 with zero-point terms was off by 0.18 eV on average (8%), and missed our mark on the changes between like reactions (0.28 eV off, or about 100% of their mean size). On those molecules ωB97M-V (7%) and CCSD(T) (5%) met our marks. The highest step of one atom's removal didn't predict the measured activation energies of eight whole etches of Si and SiO₂, and missed our mark. Three of those, all by halogens or their atoms, had a stage for which no path to a stable product was found, and the other five were off by 0.8 eV on average (about 80%). These checks, and any counts of repeated searches, are from calculations in our DFT code, another code. The quickest 26 of 28 steps that were searched afresh in both codes had the same sort of outcome, though in one a search found only a part of the path. Their r²SCAN+rVV10 barriers and other energies differed by a mean 0.018 eV (under 2%), and by at most 0.05 eV but for two reaction energies (0.13 and 0.28 eV), whose searches probably found different products. The other 2 weren't compared. RPBE has no dispersion term, so can put a state that dispersion binds, as it does a large adsorbed molecule, far too high. The methods' agreement is therefore also counted without it. A value “on a cluster” is a hybrid's on the slab, corrected to the named method on a cluster that is cut from it, and so isn't independent of that hybrid's."}], "agreement": {"margin": 0.03, "all methods but RPBE and ωB97M-V on a cluster": {"on_each_pair's_order": {"agree": 5, "disagree": 0, "too_close_to_tell": 1}}, "all methods": {"on_each_pair's_order": {"agree": 5, "disagree": 0, "too_close_to_tell": 1}}, "HSE06-D3(BJ) against r²SCAN+rVV10": {"on_each_pair's_order": {"agree": 5, "disagree": 0, "too_close_to_tell": 1}, "mean_difference": 0.112, "mean_absolute_difference_as_percent_of_the_mean_size": 7.2}, "rev-vdW-DF2 against r²SCAN+rVV10": {"on_each_pair's_order": {"agree": 5, "disagree": 0, "too_close_to_tell": 1}, "mean_difference": -0.168, "mean_absolute_difference_as_percent_of_the_mean_size": 10.7}, "RPBE against r²SCAN+rVV10": {"on_each_pair's_order": {"agree": 5, "disagree": 0, "too_close_to_tell": 1}, "mean_difference": 0.457, "mean_absolute_difference_as_percent_of_the_mean_size": 29.2}}}, {"quantity": "the largest rise on the whole way from the reactants to the products, any desorption included, in eV", "methods_and_checks": [{"for": ["0, (*Ge)(*Si)(*SiCl)GeCl, bond to *Ge (a back bond)", "0, (*Ge)(*Si)(*SiCl)GeCl, bond to *Si (a back bond)", "0, (*Ge)(*Si)(*SiCl)GeCl, bond to *SiCl (a dimer bond)", "1, (*Ge)(*Si)GeCl₂, bond to *Si (a back bond)"], "about": "Plane-wave PAW DFT on slabs in VASP 6.6.1, with no zero-point terms. A learned potential proposed the structures, r²SCAN+rVV10 converged them, and any other method is a single point on those. Where 17 saddles from the same search were set against experiments, mostly for small molecules on silicon and metals, r²SCAN+rVV10's energy from the gas was off by 0.38 eV on average (70% of their mean size), and too low in 16. Against seven measured activation energies of eliminations from silanes, halodisilanes and germanes in the gas, r²SCAN+rVV10 with zero-point terms was off by 0.18 eV on average (8%), and missed our mark on the changes between like reactions (0.28 eV off, or about 100% of their mean size). On those molecules ωB97M-V (7%) and CCSD(T) (5%) met our marks. The highest step of one atom's removal didn't predict the measured activation energies of eight whole etches of Si and SiO₂, and missed our mark. Three of those, all by halogens or their atoms, had a stage for which no path to a stable product was found, and the other five were off by 0.8 eV on average (about 80%). These checks, and any counts of repeated searches, are from calculations in our DFT code, another code. The quickest 26 of 28 steps that were searched afresh in both codes had the same sort of outcome, though in one a search found only a part of the path. Their r²SCAN+rVV10 barriers and other energies differed by a mean 0.018 eV (under 2%), and by at most 0.05 eV but for two reaction energies (0.13 and 0.28 eV), whose searches probably found different products. The other 2 weren't compared. RPBE has no dispersion term, so can put a state that dispersion binds, as it does a large adsorbed molecule, far too high. The methods' agreement is therefore also counted without it."}, {"for": ["1, (*Ge)(*Si)GeCl₂, bond to *Ge (a back bond)", "2, (*Si)GeCl₃, bond to *Si (a back bond)"], "about": "Plane-wave PAW DFT on slabs in VASP 6.6.1, with no zero-point terms. A learned potential proposed the structures, r²SCAN+rVV10 converged them, and any other method is a single point on those. Where 17 saddles from the same search were set against experiments, mostly for small molecules on silicon and metals, r²SCAN+rVV10's energy from the gas was off by 0.38 eV on average (70% of their mean size), and too low in 16. Against seven measured activation energies of eliminations from silanes, halodisilanes and germanes in the gas, r²SCAN+rVV10 with zero-point terms was off by 0.18 eV on average (8%), and missed our mark on the changes between like reactions (0.28 eV off, or about 100% of their mean size). On those molecules ωB97M-V (7%) and CCSD(T) (5%) met our marks. The highest step of one atom's removal didn't predict the measured activation energies of eight whole etches of Si and SiO₂, and missed our mark. Three of those, all by halogens or their atoms, had a stage for which no path to a stable product was found, and the other five were off by 0.8 eV on average (about 80%). These checks, and any counts of repeated searches, are from calculations in our DFT code, another code. The quickest 26 of 28 steps that were searched afresh in both codes had the same sort of outcome, though in one a search found only a part of the path. Their r²SCAN+rVV10 barriers and other energies differed by a mean 0.018 eV (under 2%), and by at most 0.05 eV but for two reaction energies (0.13 and 0.28 eV), whose searches probably found different products. The other 2 weren't compared. RPBE has no dispersion term, so can put a state that dispersion binds, as it does a large adsorbed molecule, far too high. The methods' agreement is therefore also counted without it. A value “on a cluster” is a hybrid's on the slab, corrected to the named method on a cluster that is cut from it, and so isn't independent of that hybrid's."}], "agreement": {"margin": 0.03, "all methods but RPBE and ωB97M-V on a cluster": {"on_each_pair's_order": {"agree": 5, "disagree": 0, "too_close_to_tell": 1}}, "all methods": {"on_each_pair's_order": {"agree": 5, "disagree": 0, "too_close_to_tell": 1}}, "HSE06-D3(BJ) against r²SCAN+rVV10": {"on_each_pair's_order": {"agree": 5, "disagree": 0, "too_close_to_tell": 1}, "mean_difference": 0.112, "mean_absolute_difference_as_percent_of_the_mean_size": 7.2}, "rev-vdW-DF2 against r²SCAN+rVV10": {"on_each_pair's_order": {"agree": 5, "disagree": 0, "too_close_to_tell": 1}, "mean_difference": -0.168, "mean_absolute_difference_as_percent_of_the_mean_size": 10.7}, "RPBE against r²SCAN+rVV10": {"on_each_pair's_order": {"agree": 5, "disagree": 0, "too_close_to_tell": 1}, "mean_difference": 0.522, "mean_absolute_difference_as_percent_of_the_mean_size": 33.4}}}, {"quantity": "the saddle's energy from the gas, in eV"}, {"quantity": "the adsorption energy, in eV", "methods_and_checks": [{"for": ["0, (*Ge)(*Si)(*SiCl)GeCl, bond to *Ge (a back bond)", "0, (*Ge)(*Si)(*SiCl)GeCl, bond to *Si (a back bond)", "0, (*Ge)(*Si)(*SiCl)GeCl, bond to *SiCl (a dimer bond)", "1, (*Ge)(*Si)GeCl₂, bond to *Si (a back bond)"], "about": "Plane-wave PAW DFT on slabs in VASP 6.6.1, with no zero-point terms. A learned potential proposed the structures, r²SCAN+rVV10 converged them, and any other method is a single point on those. Where 17 saddles from the same search were set against experiments, mostly for small molecules on silicon and metals, r²SCAN+rVV10's energy from the gas was off by 0.38 eV on average (70% of their mean size), and too low in 16. Against seven measured activation energies of eliminations from silanes, halodisilanes and germanes in the gas, r²SCAN+rVV10 with zero-point terms was off by 0.18 eV on average (8%), and missed our mark on the changes between like reactions (0.28 eV off, or about 100% of their mean size). On those molecules ωB97M-V (7%) and CCSD(T) (5%) met our marks. The highest step of one atom's removal didn't predict the measured activation energies of eight whole etches of Si and SiO₂, and missed our mark. Three of those, all by halogens or their atoms, had a stage for which no path to a stable product was found, and the other five were off by 0.8 eV on average (about 80%). These checks, and any counts of repeated searches, are from calculations in our DFT code, another code. The quickest 26 of 28 steps that were searched afresh in both codes had the same sort of outcome, though in one a search found only a part of the path. Their r²SCAN+rVV10 barriers and other energies differed by a mean 0.018 eV (under 2%), and by at most 0.05 eV but for two reaction energies (0.13 and 0.28 eV), whose searches probably found different products. The other 2 weren't compared. RPBE has no dispersion term, so can put a state that dispersion binds, as it does a large adsorbed molecule, far too high. The methods' agreement is therefore also counted without it."}, {"for": ["1, (*Ge)(*Si)GeCl₂, bond to *Ge (a back bond)", "2, (*Si)GeCl₃, bond to *Si (a back bond)"], "about": "Plane-wave PAW DFT on slabs in VASP 6.6.1, with no zero-point terms. A learned potential proposed the structures, r²SCAN+rVV10 converged them, and any other method is a single point on those. Where 17 saddles from the same search were set against experiments, mostly for small molecules on silicon and metals, r²SCAN+rVV10's energy from the gas was off by 0.38 eV on average (70% of their mean size), and too low in 16. Against seven measured activation energies of eliminations from silanes, halodisilanes and germanes in the gas, r²SCAN+rVV10 with zero-point terms was off by 0.18 eV on average (8%), and missed our mark on the changes between like reactions (0.28 eV off, or about 100% of their mean size). On those molecules ωB97M-V (7%) and CCSD(T) (5%) met our marks. The highest step of one atom's removal didn't predict the measured activation energies of eight whole etches of Si and SiO₂, and missed our mark. Three of those, all by halogens or their atoms, had a stage for which no path to a stable product was found, and the other five were off by 0.8 eV on average (about 80%). These checks, and any counts of repeated searches, are from calculations in our DFT code, another code. The quickest 26 of 28 steps that were searched afresh in both codes had the same sort of outcome, though in one a search found only a part of the path. Their r²SCAN+rVV10 barriers and other energies differed by a mean 0.018 eV (under 2%), and by at most 0.05 eV but for two reaction energies (0.13 and 0.28 eV), whose searches probably found different products. The other 2 weren't compared. RPBE has no dispersion term, so can put a state that dispersion binds, as it does a large adsorbed molecule, far too high. The methods' agreement is therefore also counted without it. A value “on a cluster” is a hybrid's on the slab, corrected to the named method on a cluster that is cut from it, and so isn't independent of that hybrid's."}]}, {"quantity": "the reaction energy, in eV", "methods_and_checks": [{"for": ["0, (*Ge)(*Si)(*SiCl)GeCl, bond to *Ge (a back bond)", "0, (*Ge)(*Si)(*SiCl)GeCl, bond to *Si (a back bond)", "0, (*Ge)(*Si)(*SiCl)GeCl, bond to *SiCl (a dimer bond)", "1, (*Ge)(*Si)GeCl₂, bond to *Si (a back bond)"], "about": "Plane-wave PAW DFT on slabs in VASP 6.6.1, with no zero-point terms. A learned potential proposed the structures, r²SCAN+rVV10 converged them, and any other method is a single point on those. Where 17 saddles from the same search were set against experiments, mostly for small molecules on silicon and metals, r²SCAN+rVV10's energy from the gas was off by 0.38 eV on average (70% of their mean size), and too low in 16. Against seven measured activation energies of eliminations from silanes, halodisilanes and germanes in the gas, r²SCAN+rVV10 with zero-point terms was off by 0.18 eV on average (8%), and missed our mark on the changes between like reactions (0.28 eV off, or about 100% of their mean size). On those molecules ωB97M-V (7%) and CCSD(T) (5%) met our marks. The highest step of one atom's removal didn't predict the measured activation energies of eight whole etches of Si and SiO₂, and missed our mark. Three of those, all by halogens or their atoms, had a stage for which no path to a stable product was found, and the other five were off by 0.8 eV on average (about 80%). These checks, and any counts of repeated searches, are from calculations in our DFT code, another code. The quickest 26 of 28 steps that were searched afresh in both codes had the same sort of outcome, though in one a search found only a part of the path. Their r²SCAN+rVV10 barriers and other energies differed by a mean 0.018 eV (under 2%), and by at most 0.05 eV but for two reaction energies (0.13 and 0.28 eV), whose searches probably found different products. The other 2 weren't compared. RPBE has no dispersion term, so can put a state that dispersion binds, as it does a large adsorbed molecule, far too high. The methods' agreement is therefore also counted without it."}, {"for": ["1, (*Ge)(*Si)GeCl₂, bond to *Ge (a back bond)", "2, (*Si)GeCl₃, bond to *Si (a back bond)"], "about": "Plane-wave PAW DFT on slabs in VASP 6.6.1, with no zero-point terms. A learned potential proposed the structures, r²SCAN+rVV10 converged them, and any other method is a single point on those. Where 17 saddles from the same search were set against experiments, mostly for small molecules on silicon and metals, r²SCAN+rVV10's energy from the gas was off by 0.38 eV on average (70% of their mean size), and too low in 16. Against seven measured activation energies of eliminations from silanes, halodisilanes and germanes in the gas, r²SCAN+rVV10 with zero-point terms was off by 0.18 eV on average (8%), and missed our mark on the changes between like reactions (0.28 eV off, or about 100% of their mean size). On those molecules ωB97M-V (7%) and CCSD(T) (5%) met our marks. The highest step of one atom's removal didn't predict the measured activation energies of eight whole etches of Si and SiO₂, and missed our mark. Three of those, all by halogens or their atoms, had a stage for which no path to a stable product was found, and the other five were off by 0.8 eV on average (about 80%). These checks, and any counts of repeated searches, are from calculations in our DFT code, another code. The quickest 26 of 28 steps that were searched afresh in both codes had the same sort of outcome, though in one a search found only a part of the path. Their r²SCAN+rVV10 barriers and other energies differed by a mean 0.018 eV (under 2%), and by at most 0.05 eV but for two reaction energies (0.13 and 0.28 eV), whose searches probably found different products. The other 2 weren't compared. RPBE has no dispersion term, so can put a state that dispersion binds, as it does a large adsorbed molecule, far too high. The methods' agreement is therefore also counted without it. A value “on a cluster” is a hybrid's on the slab, corrected to the named method on a cluster that is cut from it, and so isn't independent of that hybrid's."}]}]}